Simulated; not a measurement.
{"formula": "BaB2S4", "space_group": "Cc", "property": "electric field gradients and quadrupole couplings", "method": {"name": "r²SCAN", "program": "dft", "known_error": "In our tests on 74 crystals, 83 quadrupole couplings of various elements lay typically 10% from the measured ones, and within 25% four times in five, though small ones can be far off."}, "notes": ["The gradients are for atoms at rest. Vzz is the tensor's principal value of largest size. A coupling is the size of eQVzz/h, for the isotope's tabulated quadrupole moment Q (Stone, IAEA, INDC(NDS)-0833, 2021). A site's number counts its element's sites in the structure's order.", "The remaining notes are on the crystal's structure and ground state.", "The gap in r²SCAN is typically 20 to 30% too narrow, by our tests."], "caution": "Some of these results are doubtful; see the notes after them.", "structure": {"cell": {"a": 6.742, "b": 15.815, "c": 6.06, "beta": 110.28}, "sites": [["Ba", "4a", 0, 0.154, 0], ["B", "4a", 0.0717, 0.481, 0.9011], ["B", "4a", 0.3121, 0.1331, 0.5867], ["S", "4a", 0.1201, 0.2154, 0.537], ["S", "4a", 0.2487, 0.4876, 0.7144], ["S", "4a", 0.3169, 0.0498, 0.7939], ["S", "4a", 0.4776, 0.1351, 0.4041]], "relaxed_in": "r²SCAN", "starting_structure": "a measured one from the Crystallography Open Database"}, "values": {"sites": {"Ba": {"Vzz_1e21_V_per_m2": -7.45, "asymmetry": 0.24, "isotope": "137Ba", "quadrupole_coupling_size_MHz": 42.5, "highest_NQR_line_MHz": 21.5}, "B1": {"Vzz_1e21_V_per_m2": -0.26, "asymmetry": 0.55, "Vzz_axis": "at 29° to its shortest bond (to S)", "isotope": "11B", "quadrupole_coupling_size_MHz": 0.254, "highest_NQR_line_MHz": 0.133}, "B2": {"Vzz_1e21_V_per_m2": 2.36, "asymmetry": 0.28, "Vzz_axis": "at 89° to its shortest bond (to S)", "isotope": "11B", "quadrupole_coupling_size_MHz": 2.32, "highest_NQR_line_MHz": 1.17}, "S1": {"Vzz_1e21_V_per_m2": 7.69, "asymmetry": 0.92, "isotope": "33S", "quadrupole_coupling_size_MHz": 12.9, "highest_NQR_line_MHz": 7.3}, "S2": {"Vzz_1e21_V_per_m2": -13.2, "asymmetry": 0.82, "isotope": "33S", "quadrupole_coupling_size_MHz": 22.2, "highest_NQR_line_MHz": 12.3}, "S3": {"Vzz_1e21_V_per_m2": 11.2, "asymmetry": 0.72, "isotope": "33S", "quadrupole_coupling_size_MHz": 18.8, "highest_NQR_line_MHz": 10.2}, "S4": {"Vzz_1e21_V_per_m2": 9.09, "asymmetry": 0.8, "isotope": "33S", "quadrupole_coupling_size_MHz": 15.3, "highest_NQR_line_MHz": 8.41}}}, "ground_state": {"method": "r²SCAN", "program": "dft", "energy_above_hull_meV_per_atom": 0, "magnetic_order": "none"}, "notes_on_the_results": {"notes": ["By Löwdin's projections, B1's p orbital along the axis of Vzz holds 0.79 electrons, and the two across it 0.77 each on average; B2's p orbital along the axis of Vzz holds 0.64 electrons, and the two across it 0.84 each on average. These counts move charge from anions to cations, so they compare only between sites with like neighbours, and to about 0.03 electron. So small an imbalance says little about the gradient.", "Where the asymmetry is near 1, Vzz's sign and axis say little."]}, "run_times": {"this_property": ["r²SCAN single point with electric field gradients (14 atoms, 120 k-points): 13 s on 4 vCPUs (AMD EPYC).", "r²SCAN single point (14 atoms, 120 k-points): 19 s on 4 vCPUs (AMD EPYC).", "Together these used 2.1 vCPU-minutes."]}}